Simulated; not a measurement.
{"formula": "Cr4AlB6", "space_group": "Cmmm", "property": "magnetocrystalline anisotropy and orbital moments", "method": {"name": "r²SCAN with spin–orbit coupling, in the projected form, by second variation, summed by tetrahedra", "program": "dft", "known_error": "On 20 ferromagnetic metals in our tests, given their measured structures and orders, it had the measured easy direction for 16 and the anisotropy constant within a factor of two for 10, but another order can reverse its sign. r²SCAN has no unique form for spins that can tilt. On 60 random magnets with small cells, in the DFT code but with smearing, older PAW data and coarser k-meshes, the spin–orbit part in its multicollinear form, which we trust less, differed from the projected form's by a median of 21%, and had the other sign for 6. In the projected form, second variation came within 10% of self-consistent runs for 56 of the 58 of those that had both."}, "notes": ["The anisotropy field is 2K/M, the magnetic hardness is √(K/μ₀M²), and the bound on the energy product is for a coercivity as large as that field.", "The anisotropy is for 0 K, and includes the dipolar energy. We haven't tested the orbital moments against measurements.", "An element's sites are numbered as they come in the structure.", "The remaining notes are on the crystal's structure and ground state.", "r²SCAN can give a metal moments that are too large, or that the real one lacks, and can choose the wrong order."], "structure": {"cell": {"a": 2.948, "b": 21.14, "c": 2.996}, "sites": [["Cr", "4i", 0, 0.0764, 0], ["Cr", "4i", 0, 0.3123, 0], ["Al", "2c", 0.5, 0, 0.5], ["B", "4j", 0, 0.1483, 0.5], ["B", "4j", 0, 0.2297, 0.5], ["B", "4j", 0, 0.3951, 0.5]], "relaxed_in": "r²SCAN", "starting_structure": "a calculated one from the Materials Cloud three-dimensional crystals database, as copied in the data set Massive Atomic Diversity"}, "values": {"anisotropy_constant_MJ_per_m3": 0.3, "anisotropy_energy_meV_per_magnetic_atom": 0.088, "easy_axis": "c", "hard_axis": "b", "direction_is_clear_of_the_k_point_error": true, "anisotropy_field_T": 2.2, "magnetic_hardness_parameter": 1.8, "bound_on_the_energy_product_kJ_per_m3": 23, "spin_magnetisation_T": 0.34, "orbital_moments_μB": {"spins along c": {"Cr1": -0.003, "Cr2": -0.008}, "spins along a": {"Cr1": -0.001, "Cr2": -0.011}}}, "ground_state": {"method": "r²SCAN", "program": "dft", "energy_above_hull_meV_per_atom": 0, "magnetic_order": "ferrimagnetic"}, "notes_on_the_results": {"notes": ["Spin–orbit coupling is added to the collinear state by second variation. In r²SCAN the spin moments within atomic spheres are Cr1 −0.43, Cr2 1.85, B2 −0.04 μB. The magnetic atoms are taken to be those of Cr2.", "The easiest direction is c. Spins along a cost 0.088 meV per magnetic atom more, and along b, the hardest, 0.105. The barrier between the first two is K = 0.304 MJ/m³, to within about 0.016 from the k-points and how they are summed.", "In meV per magnetic atom, the energy along a less that along c is made of +0.080 from spin–orbit coupling in second variation with smearing, +0.009 from removing the smearing and −0.001 from the dipolar fields between the atoms (without a sample's shape). Half the change in each element's spin–orbit energy is Cr +0.078, Al +0.001, B +0.000. That splits what two elements cause together equally between them, and would add up to the first part if second order were exact.", "Orbital moments are means over a site's atoms, projected on orthogonalised (Löwdin) atomic orbitals, in second variation, and positive where parallel to the atom's spin.", "The dipolar part is summed over the spin density of the run without spin–orbit coupling. It leaves out each atom's field on itself, taking an atom to be all the points that lie nearest to it. With touching spheres as the atoms, it would be −0.002 meV per magnetic atom, in place of −0.001.", "In its projected form, r²SCAN sees the spin density only along the direction that is being tested, so a tilt of the spins away from that direction has no exchange field.", "The finest k-mesh has 4,680 points. The directions' energies are summed on it by tetrahedra, which have no smearing but converge more slowly with the k-mesh. The density, the spin and orbital moments and the elements' shares have a Gaussian smearing of 0.1 eV. The PAW data and the cutoff, of 528 eV, are the defaults of the DFT code."]}, "run_times": {"this_property": ["r²SCAN single point (11 atoms, 585 k-points, spin-polarised): 26 s on 4 vCPUs (Intel Xeon).", "NumPy and SciPy, dipolar sum over the spin density: 5 s on 4 vCPUs (Intel Xeon).", "r²SCAN single point with force-theorem magnetic anisotropy, continued from the converged state (11 atoms, 585 k-points, 4,680-point k-mesh for the non-self-consistent bands, spin-polarised): 3.1 min on 4 vCPUs (Intel Xeon).", "Together these used 15 vCPU-minutes."]}}